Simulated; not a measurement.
{"formula": "CaAg2ZnF8", "space_group": "P-1", "property": "relaxed structure and formation energy", "method": {"name": "r²SCAN", "program": "dft", "known_error": "On oxides and halides in our tests, it missed measured formation enthalpies by 0.07 eV per atom and volumes by 1% on average. Its competing phases and elements may have used one too. Put on one zero, their energies agreed within 0.13 meV per atom in nine of ten, but about one magnetic run in fifty ended in another state."}, "notes": ["A learned potential took the relaxation's first steps, and DFT finished it. No distortion of lower symmetry was looked for, except any that an order of spins or orbitals brings, so the crystal may be unstable against one.", "The hull is built from a list of measured and predicted phases of these elements, in the same method. Most of those were relaxed by a learned potential and then loosely by DFT, which in a few left the potential's cell as it was.", "In our tests the cohesive energies of 22 transition metals missed by 0.4 eV per atom on average, and a compound carries its elements' errors in proportion.", "A label such as F1 counts that element's sites, in the structure's order.", "The formation energy is relative to fcc Ag, fcc Ca, hcp Zn and F₂ molecules.", "Our list of phases has no other structure of this formula, so none was compared.", "Its gap is called direct or indirect in the zone of the magnetic cell, which is twice as large as the crystal's primitive cell and folds its bands.", "r²SCAN can choose the wrong magnetic order, or give one to a crystal that really has none."], "caution": "Some of these results are doubtful; see the notes after them.", "structure": {"cell": {"a": 4.953, "b": 4.991, "c": 6.961, "alpha": 85.97, "beta": 86.69, "gamma": 87.41}, "sites": [["Ag", "2i", 0.4889, 0.4889, 0.2632], ["Ca", "1a", 0, 0, 0], ["Zn", "1b", 0, 0, 0.5], ["F", "2i", 0.1821, 0.8012, 0.732], ["F", "2i", 0.1847, 0.8038, 0.2732], ["F", "2i", 0.2843, 0.267, 0.4855], ["F", "2i", 0.3189, 0.2993, 0.9709]], "relaxed_in": "r²SCAN", "before_relaxation": {"source": "a calculated one from the Alexandria database", "space_group": "P-1", "cell": {"a": 4.883, "b": 5.2, "c": 7.111, "alpha": 85.22, "beta": 87.37, "gamma": 87.53}, "sites": [["Ag", "2i", 0.4886, 0.4904, 0.2617], ["Ca", "1a", 0, 0, 0], ["Zn", "1b", 0, 0, 0.5], ["F", "2i", 0.1837, 0.806, 0.737], ["F", "2i", 0.1868, 0.8086, 0.274], ["F", "2i", 0.2847, 0.2698, 0.485], ["F", "2i", 0.3206, 0.297, 0.972]]}}, "values": {"formation_energy_eV_per_atom": -2.321, "energy_above_hull_meV_per_atom": 57, "cohesive_energy_eV_per_atom": 3.68, "band_gap_eV": 1.07, "gap_is_direct": false, "least_direct_gap_eV": 1.13, "density_g_per_cm3": 4.59, "volume_Å3_per_atom": 14.27, "magnetic_order": "antiferromagnetic", "kind_of_order_is_decided_in_this_method": true, "net_moment_μB_per_formula_unit": 0.0, "dimensions_of_bonding": 3, "is_polar": false, "nearest_neighbours_Å": {"Zn–F": 1.98, "Ag–F": 2.08, "Ca–F": 2.21}, "neighbours": {"Ag": "6 F (4 at 2.08 to 2.13 and 2 at 2.51 to 2.54 Å) [AgF₆ octahedron, uneven bonds, angles 75 to 102°]", "Ca": "6 F (2 at 2.21, 2 at 2.29 and 2 at 2.30 Å) [CaF₆ octahedron, angles 70 to 110°]", "Zn": "6 F (2 at 1.98, 2 at 2.06 and 2 at 2.07 Å) [ZnF₆ octahedron, angles 79 to 101°]", "F1 and F2": "1 Zn at 2.06 to 2.07 Å, 1 Ag at 2.13 Å and 1 Ca at 2.29 to 2.30 Å", "F3": "1 Zn at 1.98 Å and 2 Ag at 2.08 and 2.54 Å", "F4": "2 Ag at 2.09 and 2.51 Å and 1 Ca at 2.21 Å"}, "shortest_distances_of_other_pairs_Å": {"Ag–Ag": 3.32, "Ca–Zn": 3.48, "Ag–Zn": 3.75, "Ag–Ca": 3.88}, "lowest_mixture_of_other_formulas": [{"formula": "CaAgF4", "space_group": "I4/mcm", "share_of_atoms": 0.5, "formation_energy_eV_per_atom": -2.798, "structure_is_by_analogy": true}, {"formula": "AgF2", "space_group": "Pbca", "share_of_atoms": 0.25, "formation_energy_eV_per_atom": -1.328, "structure_is_from": "the Materials Project"}, {"formula": "ZnF2", "space_group": "P4_2/mnm", "share_of_atoms": 0.25, "formation_energy_eV_per_atom": -2.591, "structure_is_from": "the Materials Project"}], "energy_above_that_mixture_meV_per_atom": 57}, "notes_on_the_results": {"notes": ["Through its 6 F, Ag shares edges with 2 Ag, and corners with 4 Ca and 4 Zn. Through its 6 F, Ca shares edges with 2 Zn, and corners with 8 Ag. Through its 6 F, Zn shares edges with 2 Ca, and corners with 8 Ag.", "Without a U, the gap in r²SCAN of a compound with moments on an open d shell can be several times too narrow."]}, "run_times": {"relaxation_and_ground_state": ["The learned potential PET-MAD, first guess at the structure, which DFT may not use (12 atoms): 20 s on 4 vCPUs (AMD EPYC).", "r²SCAN single point, 7 runs (12 atoms): from 11 s (72 k-points, light settings) to 25 s (72 k-points, spin-polarised, light settings) on 4 vCPUs (AMD EPYC), summing to 1.9 min.", "r²SCAN single point, 12 runs (spin-polarised): from 8 s (24 atoms, 36 k-points, light settings) to 23 s (24 atoms, 120 k-points) on 16 vCPUs (AMD EPYC), summing to 2.3 min.", "r²SCAN relaxation, 3 runs (spin-polarised): from 19 s (12 atoms, 240 k-points, 2 steps) to 50 s (12 atoms, 108 k-points, 14 steps) on 16 vCPUs (AMD EPYC), summing to 90 s.", "r²SCAN single point with band energies, 3 runs (24 atoms, 120 k-points, spin-polarised): from 30 s (bands at 15 k-points) to 50 s (bands at 116 k-points) on 16 vCPUs (AMD EPYC), summing to 1.9 min.", "Together these used 1.7 vCPU-hours."]}}